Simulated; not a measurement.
{"formula": "LaRh5SbP2", "space_group": "P4/mmm", "property": "Mössbauer parameters", "of": {"nucleus": "121Sb"}, "method": {"name": "r²SCAN", "program": "dft", "known_error": "In our tests its isomer shifts missed 16 measured ones by 0.5 mm/s on average, and its quadrupole couplings missed 83 measured ones of various elements, three of them Sb's, by 10% in the median."}, "notes": ["The parameters are for atoms at rest. Velocities are for the γ ray of 37.13 keV. The coupling is eQVzz, for the ground level's tabulated quadrupole moment Q of −543 mb (Stone, IAEA, INDC(NDS)-0833, 2021).", "The isomer shift is against InSb, from the density at the nucleus by a straight line that is fitted to the measured shifts of 16 sites. In our tests that line put InSb itself at +0.47 mm/s, and not at zero. How well it ranks similar crystals hasn't been tested.", "Spin–orbit coupling is left out, which can move the gradients at and beside Sb. In our tests it moved some heavy elements' by next to nothing, and Bi's in Bi₂Se₃ by over half."], "values": {"sites": {"Sb": {"isomer_shift_mm_per_s": 2.41, "quadrupole_coupling_mm_per_s": 1.61, "Vzz_1e21_V_per_m2": -3.67, "asymmetry": 0, "Vzz_axis": "along c"}}}, "structure": {"cell": {"a": 4.035, "c": 10.143}, "sites": [["La", "1a", 0, 0, 0], ["Rh", "1c", 0.5, 0.5, 0], ["Rh", "4i", 0, 0.5, 0.3292], ["Sb", "1b", 0, 0, 0.5], ["P", "2h", 0.5, 0.5, 0.224]], "relaxed_in": "r²SCAN", "starting_structure": "a calculated one from the Alexandria database"}, "ground_state": {"method": "r²SCAN", "program": "dft", "energy_above_hull_meV_per_atom": 78, "magnetic_order": "none"}, "notes_on_the_results": {"notes": ["By Löwdin's projections, Sb's valence shell holds 1.52 s and 3.27 p electrons, of which the p orbital along the axis of Vzz holds 1.10 electrons, and the two across it 1.08 each on average. These counts move charge from anions to cations, so they compare only between sites with like neighbours, and to about 0.03 electron. In our tests an imbalance of under 0.2 electron followed the gradient poorly. In a few test crystals an s electron was worth about −19 mm/s of shift, and a p electron +1."]}, "run_times": {"this_property": ["r²SCAN single point with electric field gradients (9 atoms, 2,400 k-points): 15 s on 16 vCPUs (AMD EPYC).", "r²SCAN single point with electric field gradients (9 atoms, 1,152 k-points): 17 s on 4 vCPUs (AMD EPYC).", "r²SCAN single point (9 atoms, 576 k-points): 26 s on 4 vCPUs (AMD EPYC).", "Together these used 6.9 vCPU-minutes."]}}